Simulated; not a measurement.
{"formula": "Pd2Au6Bi", "space_group": "C2/m", "property": "plasma frequency and Fermi velocity", "method": {"name": "r²SCAN", "program": "The DFT code and BoltzTraP2 26.3.1", "known_error": "In our tests on 28 metals, its plasma frequencies missed the measured ones by 13% in the median and were mostly too high, most of all in the magnets Fe and FeSn, at 1.7 and 2.6 times the measured."}, "notes": ["BoltzTraP2 interpolated the bands from 2646 irreducible k-points. The sums over the Fermi surface are at 300 K, without spin–orbit coupling. The plasma frequency is Drude's, unscreened. All electrons are taken to have one mean free path λ, which isn't calculated. Correlations that make electrons heavier are left out."], "structure": {"cell": {"a": 12.973, "b": 4.166, "c": 6.385, "beta": 110.08}, "sites": [["Pd", "4i", 0.4522, 0, 0.6781], ["Au", "4i", 0.1095, 0, 0.6469], ["Au", "4i", 0.2336, 0, 0.3449], ["Au", "4i", 0.3254, 0, 0.9903], ["Bi", "2a", 0, 0, 0]], "relaxed_in": "r²SCAN", "starting_structure": "a calculated one from the Alexandria database"}, "values": {"plasma_frequency_eV": 5.03, "rms_fermi_velocity_1e5_m_per_s": 7.37, "resistivity_times_mean_free_path_1e-16_ohm_m2": 15.1, "lowest_plasma_frequency_eV": 4.23, "highest_plasma_frequency_eV": 5.61, "resistivity_times_mean_free_path_along_best_axis_1e-16_ohm_m2": 12.5, "resistivity_times_mean_free_path_along_worst_axis_1e-16_ohm_m2": 19.7}, "ground_state": {"method": "r²SCAN", "program": "dft", "energy_above_hull_meV_per_atom": 62, "magnetic_order": "none"}, "notes_on_the_results": {"notes": ["The plasma frequency is 5.61 eV along b, 5.14 at 5° from the normal to the ab plane and 4.23 at 5° from a, with a root mean square of 5.03. On their own k-mesh, these sums have 0.32 states per eV and atom at the Fermi level.", "The resistivity times λ is 12.5 × 10⁻¹⁶ Ω m² along b, 14.6 at 10° from the normal to the ab plane and 19.7 at 10° from a, with a harmonic mean of 15.1."]}, "run_times": {"this_property": ["r²SCAN single point with band energies, 9 runs (9 atoms, 270 k-points): from 8 s (bands at 146 k-points) to 29 s (bands at 1,026 k-points) on 16 vCPUs (AMD EPYC), summing to 3.0 min.", "BoltzTraP2, band interpolation and Boltzmann transport, 4 runs (9 atoms, 4 bands): from 6 s (146 irreducible k-points) to 34 s (2,646 irreducible k-points) on 4 vCPUs (AMD EPYC), summing to 52 s.", "Together these used 52 vCPU-minutes."]}}